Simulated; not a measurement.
{"formula": "MoSe2", "space_group": "P6_3/mmc", "property": "relaxed structure and ground state", "method": {"name": "AM05", "program": "VASP 6.6.1", "in_general": "The crystal is relaxed with density functional theory in VASP, a plane-wave PAW code, using AM05, a GGA functional, with spin. DFT starts from a learned potential's guess (PET-MAD or PET-OMat) where that lies near the starting structure, and from the starting structure too where the guess goes far. A few collinear magnetic orders are tried wherever a moment survives, and the relaxation keeps the starting symmetry unless such an order lowers it. All this is at 0 K, for perfectly ordered crystals, without zero-point energy, spin–orbit coupling, a Hubbard U or long-range dispersion forces. VASP gives the energies, forces and stresses, and our own optimiser moves the atoms and the cell, with the stress corrected for the finite cutoff."}, "caution": "Some of these results are doubtful; see the notes after them.", "values": {"volume_Å3_per_atom": 36.37, "density_g_per_cm3": 3.86, "formation_energy_eV_per_atom": -0.721, "band_gap_eV": 1.59, "least_direct_gap_eV": 1.59, "magnetic_order": "none"}, "structure": {"cell": {"a": 3.265, "c": 23.631}, "sites": [["Mo", "2c", "1/3", "2/3", 0.25], ["Se", "4f", "1/3", "2/3", 0.6797]], "relaxed_in": "AM05", "starting_structure": "a calculated one from the Materials Project", "before_relaxation": {"space_group": "P6_3/mmc", "cell": {"a": 3.322, "c": 13.543}, "sites": [["Mo", "2c", "1/3", "2/3", 0.25], ["Se", "4f", "1/3", "2/3", 0.6278]]}}, "notes_on_the_results": {"notes": ["Relaxed MoSe₂: space group P6_3/mmc, 6 atoms in the primitive cell, 36.37 Å³ per atom, 3.86 g/cm³", "Neighbours: Mo has 6 Se at 2.51 Å and 6 Mo at 3.27 Å [MoSe₆ trigonal prism]. Se has 3 Mo at 2.51 Å.", "The strongest bonds, judged by their lengths, form layers.", "DFT ends in this structure from a learned potential's guess, which lay near the starting structure.", "Formation energy: −0.721 eV per atom, from bcc Mo (space group Im-3m) and trigonal Se (space group P3_121).", "Magnetism: no moments survive from a start with parallel spins.", "Band gap (AM05): 1.59 eV, direct, at K."], "on_the_method": {"caveats": ["Its layers, chains or molecules are all but unbound in this functional, so its volume probably depends on where the relaxation stopped."]}}, "run_times": {"this_calculation": ["VASP, AM05 single point (6 atoms, 72 k-points, spin-polarised, light settings): 30 s on 16 vCPUs (AMD EPYC).", "The learned potential PET-OMat, finite-difference Hessian to precondition DFT's relaxation, 4 runs (6 atoms): 8 to 10 s each on 4 vCPUs (AMD EPYC), summing to 36 s.", "VASP, AM05 relaxation, 4 runs (6 atoms): from 2.2 min (36 k-points, 9 steps) to 9.3 min (162 k-points, 10 steps) on 16 vCPUs (AMD EPYC), summing to 24 min.", "VASP, AM05 relaxation, with its SCF unconverged (6 atoms, 162 k-points): 9.7 min on 16 vCPUs (AMD EPYC).", "VASP, check of an input that wasn't run, unfinished: 1 s on 16 vCPUs (AMD EPYC).", "VASP, AM05 single point with band energies (6 atoms, 49 k-points, bands at 67 k-points, cell with vacuum): 2.8 min on 16 vCPUs (AMD EPYC).", "Together these used 10 vCPU-hours."]}}